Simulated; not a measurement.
{"formula": "CsAuUTe3", "space_group": "Cmcm", "property": "Bader charges", "method": {"name": "r²SCAN+rVV10, with Bader's analysis of the density", "program": "our DFT code", "known_error": "In our tests on over 100 crystals, our DFT code's and VASP's mean charges of an element differed by 0.01 e in the median, and by about 0.3 e at most, in perchlorates, where our DFT code's match a calculation with all the electrons."}, "notes": ["Sites are numbered by element in the order of the structure's list, and are given only where an element's atoms differ by 0.05 e or more.", "A Bader charge is not an oxidation state: in a salt it's usually smaller, and in an alloy it also counts how the atoms share the space.", "Our own script averages the atoms' charges, and gives any maximum of the density on a bond between two like atoms of a non-metal or metalloid to those atoms.", "The values leave out spin–orbit coupling.", "The remaining notes are on the crystal's structure and ground state.", "A partly filled 5f shell has several states in r²SCAN, and a calculation can end in one that is up to 0.1 eV per atom above the lowest, with another gap and another ranking of the magnetic orders.", "The ground state's moments on uranium are the spins alone, without the orbital moments that spin–orbit coupling brings. The real moments on uranium, and their order, may be quite different, or they may vanish.", "Spin–orbit coupling, which is left out, splits the 5f bands of uranium, and may change the band gap markedly.", "With moments on an open 5f shell, the gap in r²SCAN+rVV10 was typically one to two thirds of HSE06's in our tests, both without spin–orbit coupling, which may narrow them.", "r²SCAN+rVV10 can choose the wrong magnetic order, or give one to a crystal that really has none."], "values": {"mean_charges_e": {"Cs": 0.77, "Au": -0.4, "U": 1.78, "Te": -0.72}, "charges_of_unlike_sites_e": {"Te1": -0.6, "Te2": -0.78}, "mean_basin_volumes_Å3": {"Cs": 37.8, "Au": 26.2, "U": 22.3, "Te": 41.5}}, "structure": {"cell": {"a": 4.394, "b": 16.778, "c": 11.434}, "sites": [["Cs", "4c", 0, 0.2508, 0.25], ["Au", "4c", 0, 0.5389, 0.25], ["U", "4a", 0, 0, 0], ["Te", "4c", 0, 0.936, 0.25], ["Te", "8f", 0, 0.3737, 0.5481]], "relaxed_in": "r²SCAN+rVV10", "starting_structure": "a calculated one from the Materials Project"}, "ground_state": {"method": "r²SCAN+rVV10", "program": "our DFT code", "energy_above_hull_meV_per_atom": 0, "magnetic_order": "antiferromagnetic"}, "run_times": {"this_property": ["Our DFT code, r²SCAN+rVV10 single point with Bader charges (24 atoms, 60 k-points, spin-polarised): 16 min on 16 vCPUs (AMD EPYC)."]}}